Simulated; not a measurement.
{"formula": "LaMgIr4", "space_group": "F-43m", "property": "Mössbauer parameters", "of": {"nucleus": "193Ir"}, "method": {"name": "r²SCAN", "program": "dft", "known_error": "These runs use's own PAW data, which differ from the ground state's."}, "notes": ["Spin–orbit coupling is left out, which can move the gradients at and beside Ir. In our tests it moved some heavy elements' by next to nothing, and Bi's in Bi₂Se₃ by over half."], "structure": {"cell": {"a": 7.545}, "sites": [["La", "4a", 0, 0, 0], ["Mg", "4c", 0.25, 0.25, 0.25], ["Ir", "16e", 0.6244, 0.6244, 0.6244]], "relaxed_in": "r²SCAN", "starting_structure": "a calculated one from the Alexandria database"}, "values": {"sites": {"Ir": {"isomer_shift_mm_per_s": 1.06, "quadrupole_splitting_mm_per_s": -3.4, "Vzz_1e21_V_per_m2": -22.0, "asymmetry": 0, "Vzz_axis": "along ⟨111⟩"}}}, "ground_state": {"method": "r²SCAN", "program": "dft", "energy_above_hull_meV_per_atom": 73, "magnetic_order": "none"}, "notes_on_the_results": {"notes": ["The parameters are for atoms at rest. Velocities are for the γ ray of 73 keV. The splitting has the sign of eQVzz, for the ground level's tabulated quadrupole moment Q of +751 mb (Stone, IAEA, INDC(NDS)-0833, 2021).", "By Löwdin's projections in the DFT code, Ir's d orbitals hold 8.03 electrons, and dxy + dx²−y² − (dxz + dyz)/2 − dz² is +0.33, with z along the axis of Vzz. These counts move charge from anions to cations, so they compare only between sites with like neighbours, and to about 0.03 electron. A positive imbalance makes Vzz more positive, but uneven p orbitals, which aren't counted, often outweigh it.", "The isomer shift is against Ir metal, from the density at the nucleus by a straight line that is fitted to the measured shifts of 7 sites. So few sites make the known error itself unsure, and five of them are complex ions, which we calculated in salts of our own choice."]}, "run_times": {"this_property": ["r²SCAN single point with electric field gradients (6 atoms, 15×15×15 k-mesh): 32 s on 4 vCPUs (Intel Xeon).", "r²SCAN single point with electric field gradients on a coarser k-mesh as a check (6 atoms, 12×12×12 k-mesh): 35 s on 4 vCPUs (Intel Xeon).", "r²SCAN single point (6 atoms, 9×9×9 k-mesh): 10 s on 4 vCPUs (AMD EPYC).", "Together these used 5.1 vCPU-minutes."]}}